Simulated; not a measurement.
{"step": "SiBr2Cl* → SiBr2* + Cl*", "face": "HfSi(210)", "about": "Part of a network of reactions for the thermal atomic layer deposition of HfSi on itself. The slab was cut from the crystal at rev-vdW-DF2's lattice (a = 6.878, b = 3.778, c = 5.234 Å), and is 6.0 Å thick, with its lowest 42% of atoms held and Si outermost. In rev-vdW-DF2 it had the lowest surface energy of 39 endings of 9 low-index faces that aren't polar, each in its smallest cell, at chemical potentials midway between those of the film's equilibria with its two neighbouring solids. In rev-vdW-DF2's tests of this slab with Cl, CO and an adatom, a finer k-mesh than the energies' moved an energy of adsorption by up to 0.004 eV (0.2%), a wider cell (where the site was the same) by 0.009 eV (0.5%), and more held layers by 0.07 eV (4.1%), where the percentages are of those energies' mean size.", "method": "Plane-wave PAW DFT in our DFT code. rev-vdW-DF2 made the structures and vibrations, from starts that learned potentials proposed, and r²SCAN+rVV10, optB88-vdW and RPBE are single points on those structures. optB88-vdW is close kin to rev-vdW-DF2, so their agreement shows little, and RPBE has no dispersion, so it binds large fragments too weakly. A star marks what is adsorbed. Each fragment is alone in its cell on a clean face, where a film that grows is crowded and rough. Energies are electronic, with no zero-point energy unless they say so. The slab is Hf24Si24, with its lowest 20 atoms held, in a cell of 1.07 nm² by 22.5 Å, with a dipole correction. Its k-mesh is 2×2 shifted for structures and 3×3 for energies, which are extrapolated from a Gaussian smearing of 0.2 eV. Each energy had a search for lower electronic states. rev-vdW-DF2's also tested for a magnet, and the other methods have spin only where it found one. Wavenumbers are with the slab held still, so by the reduced mass the stretch of a bond to one of its atoms is too low, by up to about half where that atom is much the lighter. Reactants and products are each at their lowest found, and apart, from runs that aren't among those timed here. Atoms count as bonded within 1.22 times the sum of their covalent radii plus 0.1 Å, and hollows of different stacking aren't told apart.", "search": "The learned potential PET-MAD began 18 scans and 40 guesses with the bonds half made, and refined the lowest, which it also tried at 24 other places. Another learned potential climbed from 32 copies of the lowest tops. DFT tried 3 of the lowest paths, and a lower one may exist. Moves between sites and conformers are taken to be faster than the step. One calculator jumped between all these structures, which is the likely cause of any warning on its trajectory's energy.", "known_errors": ["Against 15 barriers of small molecules on Ru, Rh, Ir and NiAl, derived from measurements (three are those of functionals that match molecular beams, one of them RPBE), the mean absolute error was 0.41 eV (46% of the mean size) in rev-vdW-DF2, 0.50 (55%) in r²SCAN+rVV10, 0.35 (39%) in optB88-vdW and 0.16 (18%) in RPBE. On average rev-vdW-DF2 put the 7 from the gas 0.56 eV (77%) too low, the 5 splittings on the surface 0.29 eV (31%) too low and the 3 recombinations 0.28 eV (22%) too high. In rev-vdW-DF2, 29 differences between them of over 0.2 eV (0.87 on average) were 58% off, and 86% had the right sign. So rev-vdW-DF2 missed our pass mark (0.2 eV and 25%, with differences under 50% off and 85% right in sign). RPBE met it. Trends between faces are barely tested. No measured case had a halogen, a precursor or a large ligand, or was on Mo or a silicide.", "A random 162 steps were searched again on PET-MAD alone, about three times as hard and from another seed. In rev-vdW-DF2 its top was over 0.1 eV lower (about 14% of a typical barrier) in 24, and that much higher in 11. Only 10 of the lower ones were converged saddles that lead to the products, and those were at most 0.5 eV lower.", "As a test of the program alone, VASP made r²SCAN+rVV10 single points on the same structures for 1099 steps of smaller fragments without spin. Its barriers differed from our DFT code's by a mean 0.004 eV (0.6% of their mean size), and by at most 0.03."], "outcome": "The top is a saddle that was converged on DFT's forces, with a negative curvature along its mode. DFT relaxations from its two sides gave the structures before and after it. Those could stop at 0.05 eV/Å, so either may be a shelf and no true minimum.", "top_above_the_reactants_eV": {"rev-vdW-DF2": 0.16, "r²SCAN+rVV10": 0.21, "optB88-vdW": 0.14, "RPBE": 0.15, "range": "0.07 eV, 42% of their mean size (0.07 eV without RPBE)"}, "reaction_energy_eV": {"rev-vdW-DF2": -0.39, "r²SCAN+rVV10": -0.34, "optB88-vdW": -0.4, "RPBE": -0.31, "range": "0.09 eV, 25% of their mean size (0.06 eV without RPBE)", "signs": "agree"}, "rates": {"about": "By transition-state theory, at kT/h over the highest in free energy of the top and the two sides, with no tunnelling, diffusion or count of equivalent paths. Where two fragments meet, a constant is per site, and is to be multiplied by both coverages. The adsorbate's atoms vibrate harmonically on a rigid slab, with imaginary modes and those under 50 cm⁻¹ raised to that, which understates the entropy of what is loosely bound.", "°C": [200, 300, 400], "forward": {"rev-vdW-DF2_zero_point_change_to_the_top_eV": -0.01, "rev-vdW-DF2_prefactor_over_the_top_at_300_°C_per_s": "3.2e+12", "log10_rate_constant_per_s": {"rev-vdW-DF2": [10.9, 11.2, 11.4], "r²SCAN+rVV10": [10.4, 10.8, 11.1], "optB88-vdW": [11.1, 11.3, 11.5], "RPBE": [11.0, 11.3, 11.5], "range": [0.7, 0.5, 0.4], "range_without_RPBE": [0.7, 0.5, 0.4]}}, "backward": {"rev-vdW-DF2_zero_point_change_to_the_top_eV": 0.0, "rev-vdW-DF2_prefactor_over_the_top_at_300_°C_per_s": "1.6e+12", "log10_rate_constant_per_s": {"rev-vdW-DF2": [6.3, 7.3, 8.1], "r²SCAN+rVV10": [6.3, 7.4, 8.1], "optB88-vdW": [6.4, 7.4, 8.1], "RPBE": [7.2, 8.1, 8.7], "range": [0.9, 0.8, 0.6], "range_without_RPBE": [0.1, 0.1, 0.0]}}}, "in_rev-vdW-DF2": {"apart": {"SiBr2Cl*": "Si to 1 Hf; Br to 1 Hf (×2)", "SiBr2*": "Br to 1 Hf (×2); Si to 2 Hf", "Cl*": "Cl to 1 Hf"}, "along_the_path": {"before": {"eV_against_the_top_on_the_structures_mesh": -0.09, "parting_Cl1–Si2_Å": 2.3, "bonded": "Cl to 1 Hf; Si to 1 Hf; Br to 1 Hf"}, "top": {"eV_against_the_top_on_the_structures_mesh": 0.0, "parting_Cl1–Si2_Å": 2.83, "bonded": "Cl to 1 Hf; Si to 1 Hf; Br to 1 Hf"}, "after": {"eV_against_the_top_on_the_structures_mesh": -0.28, "parting_Cl1–Si2_Å": 4.43, "bonded": "Cl to 1 Hf; Si to 2 Hf and 1 Si; Br to 1 Hf"}}, "at_the_top": {"bonds_to_the_slab_Å": {"Cl1–Hf(s)": [2.48], "Si2–Hf(s)": [2.58], "Br3–Hf(s)": [2.79]}, "own_bonds_Å": {"Si2–Br3": 2.43, "Si2–Br4": 2.26}, "bader_charge_e": -0.92, "bader_charges_e": {"Cl1": -0.63, "Si2": 0.92, "Br3": -0.59, "Br4": -0.62}, "work_function_eV": {"clean": 4.4, "with_it": 4.92}, "d_band_centre_of_the_bonded_atoms_when_clean_eV": 1.4, "largest_move_of_a_slab_atom_Å": 0.27, "wavenumbers_cm-1": "96i 28 36 53 78 99 116 122 136 255 281 417", "structure_Å": "Cl1 0.00 0.00 2.24; Si2 0.31 2.75 1.65; Br3 -1.94 3.28 2.37; Br4 1.45 3.30 3.52; Hf(s) 0.18 -0.50 -0.18; Hf(s) 0.83 2.74 -0.88; Hf(s) -2.19 4.09 -0.29"}}, "run_times": ["a search for a fragment's poses with the learned potential PET-MAD (52 atoms): 287 s on 16 vCPUs (AMD EPYC).", "a search for a step's saddles with the learned potential PET-MAD (52 atoms): 265 s on 16 vCPUs (AMD EPYC).", "rev-vdW-DF2 search for a saddle and its ends in our DFT code, with the learned potential PET-MAD choosing the steps, 2 runs (52 atoms): 450 to 581 s each on 16 vCPUs (AMD EPYC, Intel Xeon).", "rev-vdW-DF2 relaxation of a slab in our DFT code (48 atoms): 69 s on 16 vCPUs (Intel Xeon).", "rev-vdW-DF2 single point on a slab in our DFT code, with a search for lower electronic states, 3 runs (48 to 52 atoms): 25 to 347 s each on 16 vCPUs (Intel Xeon).", "r²SCAN+rVV10 single point on a slab in our DFT code, with a search for lower electronic states, 2 runs (48 to 52 atoms): 90 to 115 s each on 16 vCPUs (AMD EPYC).", "optB88-vdW single point on a slab in our DFT code, with a search for lower electronic states, 2 runs (48 to 52 atoms): 43 to 50 s each on 16 vCPUs (AMD EPYC, Intel Xeon).", "RPBE single point on a slab in our DFT code, with a search for lower electronic states, 2 runs (48 to 52 atoms): 24 to 31 s each on 16 vCPUs (AMD EPYC).", "searches for saddles and their ends with a learned potential, and not DFT (52 atoms): 15 s on one shared H100.", "rev-vdW-DF2 force constants of an adsorbate by finite differences in our DFT code (52 atoms): 257 s on 16 vCPUs (Intel Xeon)."]}